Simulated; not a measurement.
{"material": "amorphous HfSiO₄", "defect": "interstitial H", "method": "These results are calculated by density functional theory, in the hybrid HSE06 unless a key names another functional. The film is modelled by 6 periodic cells, with no surface, which were chosen from 8 for a low energy, a wide gap and few dangling bonds. First the learned potential PET-MAD-S 1.6 quenched them from the melt at about 70 K/ps, with springs to keep hot anions from pairing. r²SCAN then aged each by keeping whichever of over 100 local disturbances lowered it, and r²SCAN+rVV10 relaxed it to zero stress. Plain r²SCAN then relaxed its atoms once more. Each site is a random hollow of a cell. The film only relaxes about the defect, and isn't melted or annealed with it, so an impurity that was there during growth may be bonded otherwise. The search can move the defect by a bond or more, and to another place at each charge. Our plane-wave PAW DFT code relaxed each charge at fixed volume and spin, first in r²SCAN (500 eV) from distorted starts and from the neighbouring charges' structures, and then in HSE06 (450 eV) from the best of those, at Γ. Spin–orbit coupling and zero-point motion are left out. Charged cells have Kumagai and Oba's correction, and vertical levels that of Gake et al., both in our own code, with the film's dielectric constants from perturbation theory in r²SCAN, at Γ in one to three of its cells.", "known_error": "In our tests, mostly on vacancies, H and main-group guests in oxides and nitrides, a site's thermodynamic level in HSE06 moved by 0.05 eV in VASP at the same structures (root mean square), by 0.2 in a cell four times as large, and by 0.2 with 60% more starts, which moved a mean of six sites by 0.1. Most hardly moved, and a few by 1 eV or more. Those starts moved HSE06's vertical levels by 0.4 eV, and formation energies in both HSE06 and r²SCAN by 0.2, apart from two sites in Si₃N₄. Where we compared them, HSE06's gaps of such cells lay from about 1.5 eV under measured ones (SiO₂ and AlN) to about 1 over (Nb₂O₅), so whether a level near an edge is in a real film's gap isn't settled.", "check_against_measurements": "In HSE06, eleven vertical levels in amorphous oxides were 0.9 eV from measured absorption, photoemission and detrapping energies (root mean square), which misses our bar of 0.6, though an absorption also has the attraction that these leave out. The error in a change was 1.2 eV, against 2.1 for predicting none. HSE06's thermodynamic levels in two silicate glasses failed against redox potentials in melts: under 80% of pairs were in order, and changes were worse than predicting none. A melt compensates each charge and these cells don't, and the errors follow the defect's charge, by about 1 eV for each unit.", "definitions": "A level is the Fermi level at which two relaxed charges are equal in energy, whatever barrier lies between them. A vertical level keeps the atoms of its first charge, and has no attraction between electron and hole. Each method's edges are its own highest filled and lowest empty levels of the same cell with nothing added. They can be tail states, and they and the film's own traps can lie on the miscoordinated atoms that a fast quench leaves. U is the level at which a charge gains an electron less that at which it loses one. It is given only at sites where every carrier is on or beside the defect, so its mean needn't be the difference of the mean levels. A carrier counts as spread if under about half of it lies in a sphere of 15 atoms' volume. So small a cell can't hold a shallow, hydrogen-like state. A state with no unpaired electron is spin-restricted. Each method has its own state of each charge, which is the lowest that it found, except that one with a spread carrier has to be 0.7 eV lower to count, and one with a carrier trapped elsewhere 0.5 eV. Charges that weren't tried can be lower, as the film itself can trap further carriers. A bond is any contact within 0.45 Å of the covalent radii's sum that no third atom bridges at over 80°. Formation energies have the Fermi level at the method's own valence edge, and exchange atoms with H₂ molecules. They leave out what the glass itself gained, where undoing the defect shows a gain. An atom's spin or share is that in its Voronoi cell.", "charges_tried": ["+1", "0", "−1"], "site": "9 of 12", "place_angstrom": [8.11, 8.8, 8.36], "the_host_cells_atoms_by_number_of_bonds_in_r2scan": {"Hf": {"5": 3, "6": 9, "7": 6}, "O": {"2": 35, "3": 35, "4": 2}, "Si": {"4": 18}}, "structure_before_relaxing_made_from_the_r2scan_host": {"lattice_angstrom": [[11.518, -0.113, 0.34], [-0.113, 11.461, 0.199], [0.34, 0.199, 11.289]], "positions_angstrom": {"Hf1": [7.66, 9.2, 2.18], "Hf2": [6.88, 6.23, 3.73], "Hf3": [9.66, 10.24, 7.6], "Hf4": [7.88, 3.55, 4.8], "Hf5": [10.28, 5.76, 9.98], "Hf6": [1.87, 8.16, 2.47], "Hf7": [10.61, 1.58, 5.61], "Hf8": [9.3, 8.92, 10.45], "Hf9": [7.27, 6.75, 11.38], "Hf10": [7.3, 0.22, 5.04], "Hf11": [2.53, 3.62, 5.85], "Hf12": [1.2, 1.51, 1.29], "Hf13": [2.42, 6.29, 8.42], "Hf14": [11.29, 7.45, 7.28], "Hf15": [5.84, 5.38, 6.86], "Hf16": [1.48, 0.86, 7.5], "Hf17": [9.59, 0.59, 2.69], "Hf18": [4.98, 1.98, 6.75], "O19": [6.54, 9.59, 6.0], "O20": [5.34, 0.03, 6.17], "O21": [5.98, 5.49, 8.83], "O22": [7.21, 1.67, 10.68], "O23": [5.86, 9.75, 2.57], "O24": [10.62, 7.07, 11.47], "O25": [10.53, 7.1, 2.91], "O26": [0.44, 6.56, 8.76], "O27": [6.72, 6.99, 5.91], "O28": [11.37, 9.42, 6.47], "O29": [9.76, 3.47, 5.84], "O30": [6.53, 2.09, 5.36], "O31": [7.47, 4.14, 2.76], "O32": [2.27, 10.68, 8.38], "O33": [4.5, 3.94, 6.6], "O34": [4.78, 9.69, 8.24], "O35": [9.92, 5.5, 7.9], "O36": [4.1, 11.14, 3.84], "O37": [10.92, 6.75, 5.5], "O38": [9.6, 9.0, 1.24], "O39": [0.94, 3.48, 1.36], "O40": [8.79, 10.44, 9.35], "O41": [4.07, 6.64, 6.83], "O42": [8.59, 7.06, 9.86], "O43": [3.47, 5.2, 9.66], "O44": [3.64, 10.18, 10.57], "O45": [4.86, 0.98, 9.79], "O46": [3.94, 9.11, 5.83], "O47": [4.98, 6.28, 3.23], "O48": [0.95, 9.36, 3.75], "O49": [2.9, 8.11, 9.14], "O50": [2.88, 7.24, 4.4], "O51": [5.47, 6.03, 11.29], "O52": [6.28, 4.71, 4.91], "O53": [9.72, 2.86, 8.24], "O54": [4.51, 0.02, 1.01], "O55": [0.67, 8.42, 0.95], "O56": [7.76, 8.18, 4.07], "O57": [0.88, 2.35, 5.79], "O58": [3.36, 9.27, 2.07], "O59": [7.47, 6.99, 1.95], "O60": [11.11, 0.34, 1.5], "O61": [1.78, 7.71, 6.72], "O62": [3.01, 4.6, 4.2], "O63": [3.63, 1.87, 4.95], "O64": [3.06, 2.02, 7.4], "O65": [8.87, 5.54, 4.36], "O66": [5.37, 3.51, 10.48], "O67": [1.83, 4.95, 7.04], "O68": [8.08, 4.77, 0.2], "O69": [8.18, 10.69, 3.71], "O70": [2.5, 6.3, 2.16], "O71": [0.56, 1.94, 8.87], "O72": [9.82, 1.42, 10.4], "O73": [8.67, 0.18, 6.36], "O74": [10.49, 8.63, 8.75], "O75": [10.81, 3.91, 10.33], "O76": [2.63, 1.03, 11.13], "O77": [8.84, 8.62, 6.59], "O78": [10.95, 2.26, 3.45], "O79": [10.83, 11.32, 4.65], "O80": [7.52, 8.84, 11.43], "O81": [8.19, 11.25, 1.25], "O82": [11.07, 0.33, 7.19], "O83": [8.67, 1.66, 4.22], "O84": [1.79, 11.28, 5.4], "O85": [9.98, 4.26, 1.9], "O86": [8.54, 2.22, 1.32], "O87": [6.26, 2.34, 8.23], "O88": [11.47, 4.84, 3.86], "O89": [7.74, 4.32, 6.9], "O90": [2.12, 1.01, 2.9], "Si91": [3.19, 7.68, 5.93], "Si92": [7.57, 8.34, 5.68], "Si93": [10.4, 6.05, 4.17], "Si94": [11.27, 3.71, 2.73], "Si95": [9.3, 4.13, 7.3], "Si96": [10.69, 7.78, 1.45], "Si97": [8.47, 3.89, 1.51], "Si98": [5.95, 2.17, 9.79], "Si99": [3.33, 9.64, 9.08], "Si100": [4.42, 10.41, 2.42], "Si101": [5.05, 9.92, 6.68], "Si102": [5.02, 5.05, 10.07], "Si103": [3.41, 5.94, 3.43], "Si104": [0.46, 10.37, 4.87], "Si105": [4.0, 0.22, 10.91], "Si106": [8.57, 1.3, 11.39], "Si107": [2.99, 0.63, 4.18], "Si108": [10.66, 2.5, 9.55], "H109": [8.11, 8.8, 8.36]}}, "gap_in_hse06_ev": 6.04, "gap_in_r2scan_ev": 4.88, "levels": [{"charges": "+1/0", "above_valence_edge_in_hse06_ev": 5.43, "below_conduction_edge_in_hse06_ev": 0.61, "above_valence_edge_in_r2scan_ev": 4.56, "notes_on_hse06": ["Here the spin changes on the atoms beside the H, and hardly on the H itself."]}, {"charges": "0/−1", "above_valence_edge_in_hse06_ev": 2.8, "below_conduction_edge_in_hse06_ev": 3.23, "above_valence_edge_in_r2scan_ev": 1.96, "notes_on_hse06": ["Here the spin changes on the atoms beside the H, and hardly on the H itself."]}, {"charges": "+1/−1", "above_valence_edge_in_hse06_ev": 4.12, "below_conduction_edge_in_hse06_ev": 1.92, "above_valence_edge_in_r2scan_ev": 3.26}], "vertical_levels": [{"from_charge": "0", "to_charge": "+1", "above_valence_edge_in_hse06_ev": 4.31, "below_conduction_edge_in_hse06_ev": 1.72}, {"from_charge": "−1", "to_charge": "0", "above_valence_edge_in_hse06_ev": 0.03, "below_conduction_edge_in_hse06_ev": 6.01}], "u_by_charge_in_hse06_ev": {"0": -2.63}, "states_in_hse06": [{"charge": "+1", "unpaired_electrons": 0, "carriers": "on or beside the defect", "lowest_of_the_charges_tried_at_fermi_levels": "below 4.12 eV", "formation_energy_in_hse06_ev": -3.56, "formation_energy_in_r2scan_ev": -2.68, "correction_included_in_hse06_ev": 0.18, "bonds_of_the_added_H": "O at 0.96 Å", "unpaired_electrons_tried_in_either_method": [0], "starts": {"HSE06": 1, "r²SCAN": 23}, "largest_force_ev_per_angstrom": 0.024, "relaxed_positions_of_atoms_that_moved_over_0.15_angstrom": {"Hf3": [9.69, 10.24, 7.46], "Hf7": [10.72, 1.68, 5.51], "O73": [8.49, 0.06, 6.46], "H109": [7.91, 10.94, 9.45]}}, {"charge": "0", "unpaired_electrons": 1, "carriers": "on or beside the defect", "formation_energy_in_hse06_ev": 1.87, "formation_energy_in_r2scan_ev": 1.87, "bonds_of_the_added_H": "O at 0.96 Å", "atoms_with_most_spin": [{"atom": "Hf8", "spin": 0.59, "from_the_added_atom_angstrom": 2.8, "bonds": "O at 2.08, O at 2.10, O at 2.11, O at 2.12, O at 2.32, O at 2.36 Å"}], "other_minima": [{"uncorrected_energy_over_this_in_hse06_ev": -0.37, "unpaired_electrons": 1, "carriers": "some trapped elsewhere in the film"}], "unpaired_electrons_tried_in_either_method": [1], "starts": {"HSE06": 2, "r²SCAN": 27}, "largest_force_ev_per_angstrom": 0.039, "relaxed_positions_of_atoms_that_moved_over_0.15_angstrom": {"Hf3": [9.71, 10.2, 7.41], "Hf7": [10.7, 1.65, 5.51], "Hf8": [9.45, 8.85, 10.45], "O38": [9.59, 9.01, 1.45], "O73": [8.53, 0.09, 6.44], "O74": [10.39, 8.66, 8.61], "O77": [8.83, 8.65, 6.43], "H109": [8.14, 11.15, 9.43]}}, {"charge": "−1", "unpaired_electrons": 0, "lowest_of_the_charges_tried_at_fermi_levels": "above 4.12 eV", "formation_energy_in_hse06_ev": 4.68, "formation_energy_in_r2scan_ev": 3.83, "correction_included_in_hse06_ev": 0.13, "bonds_of_the_added_H": "Si at 1.46 Å", "unpaired_electrons_tried_in_either_method": [0], "starts": {"HSE06": 2, "r²SCAN": 20}, "largest_force_ev_per_angstrom": 0.042, "relaxed_positions_of_atoms_that_moved_over_0.15_angstrom": {"Hf12": [1.07, 1.46, 1.4], "Hf17": [9.27, 0.77, 2.38], "O22": [7.09, 2.0, 10.83], "O23": [5.76, 9.61, 2.48], "O40": [9.12, 10.4, 9.37], "O43": [3.39, 5.31, 9.74], "O45": [4.74, 1.11, 9.87], "O58": [3.24, 9.37, 2.06], "O60": [10.96, 0.33, 1.52], "O66": [5.18, 3.63, 10.55], "O69": [8.0, 10.8, 3.59], "O71": [0.4, 1.88, 8.94], "O72": [9.56, 1.32, 10.35], "O74": [10.46, 8.45, 8.67], "O75": [10.67, 3.82, 10.37], "O76": [2.53, 0.96, 11.26], "O79": [10.94, 11.25, 4.72], "O81": [7.96, 11.2, 1.11], "O86": [8.54, 2.33, 1.46], "O87": [6.15, 2.43, 8.32], "Si98": [5.83, 2.31, 9.89], "Si106": [8.11, 0.72, 10.78], "Si108": [10.48, 2.41, 9.6], "H109": [7.24, 11.28, 10.12]}}]}